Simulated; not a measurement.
{"subject": "Diffusion of one Ni adatom on Ni(111) under 1.5% of biaxial compression", "series": ["Adatoms on Ni(111) under 1.5% of biaxial compression, in which the adatom changes", "Ni adatoms on Ni(111), under strain, in which the biaxial strain changes"], "substrate": "The cell has Ni₆₄ and one adatom, in 9.90 × 9.90 Å at 60°, and is 22.0 Å high. It was cut from the fcc crystal (a = 3.554 Å in RPBE), with close-packed rows along x, and its lowest 32 atoms are held. In RPBE the slab's moments of over 0.3 μB are all parallel. The clean slab was relaxed in each semilocal method, also from one random shake, which found nothing lower by over 0.02 eV. No other reconstruction was tried, whatever the real face does.", "method": {"RPBE": "Plane-wave PAW in the DFT code, with a cutoff of 420 eV (the middle of a smooth one), 3 × 3 k-points centred on Γ, Gaussian smearing of 0.15 eV extrapolated to zero, and a dipole correction. Spin is collinear, with a free moment. Each site and saddle is converged to 0.03 eV/Å on DFT's own forces, and each saddle's DFT curvature along its path is negative or nearly zero, unless a doubt says otherwise. Forces had an SCF tolerance of 1e-6 eV an atom, which is looser than the default. Each energy had the default, and the program's search for lower electronic states. In a magnetic slab that search keeps the order of the slab's moments.", "r²SCAN+rVV10": "Converged in the same way at its own lattice constant (-2.5%), with a cutoff of 510 eV. Its points began at RPBE's, and it had no search of its own for other sites or paths.", "search": "The learned potential PET-OMat-S v1.0.0, corrected to this case's 12 RPBE points, proposed the structures. From 6 unlike places it found 2 sites and traced 1 path between sites, and 4 exchanges with one surface atom, of which DFT followed the lowest if it came within about 0.6 eV of the hops. Every energy here is DFT's, but which sites a saddle joins, and the stability of each point in other directions, rest on that corrected potential.", "left_out": "The energies have no zero-point or thermal part, and no spin–orbit coupling. The cell is neutral, and the surface has no defects but those named."}, "known_errors": ["No measurement on a strained, capped, alloyed or partly covered metal was compared. Against 87 measured barriers on flat faces, mostly of metals, r²SCAN+rVV10's median error is 26% (0.08 eV), more often too high than too low, which misses our mark of 20%. Between cases that share an adatom or a substrate and differ by over 0.1 eV, it has the right order in 169 of 186 pairs, with a mean error of 47% of the mean difference. The measurements have errors too, and those of different laboratories sometimes differ severalfold. On the 67 that all three have, the median errors are 25% in r²SCAN+rVV10, 26% in PBEsol and 19% in RPBE.", "Against 26 measured adsorption energies of metal atoms, nearly all on metals, r²SCAN+rVV10's median error is 26% (0.53 eV; always guessing the measured median gives 15%), and it binds too strongly in 21. That misses our mark of 10%.", "A harder search from other starts, begun on another potential, was made for 24 random cases of this sort. It changed none of 31 barriers by over 0.03 eV, and 2 more had a value in only one of the searches. Rearranged structures are only met by chance, and it met one over 0.1 eV below the usual search's lowest in 1 of those cases. In one its lowest site was 1.6 eV (20%) higher.", "In 15 random cases on flat metals, two more layers with a finer k-mesh and more vacuum changed barriers by a mean of 0.01 eV (2% of their mean size) and at most 0.03 eV, and adsorption energies by a mean of 0.04 eV (1% or less of their mean size) and at most 0.14 eV. In 1 case the larger cell gave no barrier. In one more the two cells' lowest sites were unlike structures, 2.8 eV apart.", "In 11 random cases on flat metals, a wider cell changed barriers by a mean of 0.01 eV (3% of their mean size) and at most 0.07 eV, and adsorption energies by a mean of 0.04 eV (1% of their mean size) and at most 0.11 eV. In one more the two cells' lowest sites were unlike structures, 1.1 eV apart."], "meanings": "An adsorption energy is from the clean slab and the free atom, and is negative where the atom binds. A barrier for hopping is the highest saddle on the lowest route that was found from the adatom's lowest site to a copy of it, less that site's energy. A structure counts as rearranged, and not as a site, if an atom of the slab has left its place, or if the adatom lies over 2 Å below where it would touch the slab from above (by covalent radii).", "energies_eV": {"barrier for hopping, in the easiest direction": {"RPBE": 0.091, "r²SCAN+rVV10": 0.096}, "adsorption energy": {"RPBE": -3.116, "r²SCAN+rVV10": -3.593}}, "rates_per_second": {"about": "At 25, 100, 250 and 400 °C, for crossing one copy of that saddle from the site that its barrier counts from, by transition-state theory with no tunnelling or recrossing. Every method takes RPBE's prefactors, which treat the adatom alone, on a held slab, as a quantum harmonic oscillator. The prefactors haven't been checked against measurements, and an error of 0.1 eV in a barrier changes a rate 49-fold at 25 °C and 5.6-fold at 400 °C.", "hopping, in the easiest direction": {"prefactor": "2.3e12, 2.3e12, 2.3e12, 2.3e12 (from vibrations of 3.0, 3.0 and 6.3 THz at the site, and 3.8 and 6.4 THz across the saddle)", "RPBE": "6.6e10, 1.4e11, 3.0e11, 4.8e11", "r²SCAN+rVV10": "5.5e10, 1.2e11, 2.7e11, 4.4e11"}}, "routes_in_RPBE": {"barrier for hopping, in the easiest direction": "Routes of this height span the whole plane. On the corrected potential one of them has 2 moves, of 1.4 and 1.4 Å, and advances by (-1.2, -2.1) Å."}, "sites_and_saddles_in_RPBE": {"lowest site": {"place": "an fcc hollow (above no atom of the second layer)", "nearest_neighbours_A": "3 Ni at 2.32", "height_over_the_clean_slab's_outermost_atom_A": 1.83, "most_displaced_atom_of_the_slab": "Ni, by 0.03 Å", "adatom's_Bader_charge_e": 0.09, "adatom's_Hirshfeld_moment_muB_along_the_top_layer's": 0.9, "change_in_the_work_function_eV": -0.47, "atoms_around_the_adatom_A": "Ni 0.00 0.00 0.00; Ni -1.26 -0.73 -1.81; Ni 0.00 1.45 -1.81; Ni 1.26 -0.73 -1.81; Ni -2.47 1.43 -1.81; Ni 0.00 -2.86 -1.81; Ni 2.48 1.43 -1.81; Ni -1.24 0.71 -3.88; Ni 1.24 0.71 -3.88; Ni 0.00 -1.43 -3.88"}, "saddle of the hop": {"energy_over_the_lowest_site_eV": 0.091, "place": "a bridge", "nearest_neighbours_A": "2 Ni at 2.27, 1 Ni at 2.70, 1 Ni at 2.71", "height_over_the_clean_slab's_outermost_atom_A": 1.81, "most_displaced_atom_of_the_slab": "Ni, by 0.11 Å", "adatom's_Bader_charge_e": 0.09, "adatom's_Hirshfeld_moment_muB_along_the_top_layer's": 0.89, "change_in_the_work_function_eV": -0.45, "adatom's_rough_share_of_the_motion_along_the_path": 0.95, "atoms_around_the_adatom_A": "Ni 0.00 0.00 0.00; Ni -1.30 0.01 -1.86; Ni 1.30 0.01 -1.86; Ni 0.00 -2.08 -1.71; Ni 0.00 2.10 -1.72; Ni -2.49 -2.14 -1.81; Ni 2.49 -2.14 -1.81; Ni -2.49 2.16 -1.80; Ni 2.49 2.16 -1.80; Ni 0.00 -0.71 -3.87; Ni -3.73 0.00 -1.82; Ni 3.73 0.00 -1.82"}, "other site 1": {"energy_over_the_lowest_site_eV": 0.013, "place": "an hcp hollow (above an atom of the second layer)", "nearest_neighbours_A": "3 Ni at 2.33", "height_over_the_clean_slab's_outermost_atom_A": 1.83, "most_displaced_atom_of_the_slab": "Ni, by 0.03 Å", "adatom's_Bader_charge_e": 0.1, "adatom's_Hirshfeld_moment_muB_along_the_top_layer's": 0.91, "change_in_the_work_function_eV": -0.47, "atoms_around_the_adatom_A": "Ni 0.00 0.00 0.00; Ni -1.26 0.73 -1.81; Ni 1.26 0.73 -1.81; Ni 0.00 -1.46 -1.81; Ni 0.00 2.85 -1.81; Ni -2.47 -1.43 -1.81; Ni 2.48 -1.43 -1.81; Ni 0.00 0.00 -3.89"}}, "clean_surface": {"work_function_eV": {"RPBE": 4.92, "r²SCAN+rVV10": 5.04}, "top_layer's_d_band_centre_from_the_Fermi_level_eV": {"RPBE": {"Ni": -1.44}}, "largest_Hirshfeld_moment_of_an_atom_muB": {"RPBE": 0.69, "r²SCAN+rVV10": 0.82}}, "free_atom": {"moment_muB": {"RPBE": 2.0, "r²SCAN+rVV10": 2.0}}, "run_times": ["r²SCAN+rVV10 relaxation of a bulk metal in the DFT code (1 atoms): 9 s on 8 vCPUs (AMD EPYC).", "r²SCAN+rVV10 relaxation of a clean slab (64 atoms): 309 s on 16 vCPUs (AMD EPYC).", "RPBE relaxation of a bulk metal in the DFT code (1 atoms): 8 s on 8 vCPUs (AMD EPYC).", "RPBE relaxation of a clean slab, 2 runs (64 atoms): 27 to 422 s each on 16 vCPUs (AMD EPYC, AMD EPYC 9755).", "search for sites and paths on the learned potential PET-OMat-S v1.0.0 (65 atoms): 86 s on 8 vCPUs (Intel Xeon).", "RPBE single points that steer the search in the DFT code, 3 runs (65 atoms): 100 to 123 s each on 16 vCPUs (AMD EPYC, Intel Xeon).", "search for sites and paths on the learned potential PET-OMat-S v1.0.0, corrected to the DFT points so far, 2 runs (65 atoms): 91 to 104 s each on 8 vCPUs (AMD EPYC).", "RPBE points that settle a minimum, and its search for lower states, in the DFT code, 2 runs (65 atoms): 440 to 469 s each on 16 vCPUs (AMD EPYC 9755).", "RPBE points that settle a saddle, and its search for lower states, in the DFT code (65 atoms): 695 s on 16 vCPUs (Intel Xeon).", "RPBE single point of a clean slab, with the search for lower states, in the DFT code (64 atoms): 263 s on 16 vCPUs (Intel Xeon).", "RPBE states of a free atom in the DFT code (1 atoms): 18 s on 8 vCPUs (AMD EPYC).", "RPBE single points for the adatom's vibrations in the DFT code, 2 runs (65 atoms): 400 to 639 s each on 16 vCPUs (AMD EPYC, AMD EPYC 9755).", "r²SCAN+rVV10 single point of a clean slab, with the search for lower states, in the DFT code (64 atoms): 328 s on 16 vCPUs (AMD EPYC).", "r²SCAN+rVV10 states of a free atom in the DFT code (1 atoms): 150 s on 8 vCPUs (AMD EPYC).", "r²SCAN+rVV10 points that settle a minimum, and its search for lower states, in the DFT code, 2 runs (65 atoms): 430 to 663 s each on 16 vCPUs (AMD EPYC).", "r²SCAN+rVV10 points that settle a saddle, and its search for lower states, in the DFT code (65 atoms): 3,371 s on 16 vCPUs (Intel Xeon)."]}